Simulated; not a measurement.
{"formula": "MgO", "crystal": "MgO", "space_group": "Fm-3m", "property": "how much a point defect lowers the lattice thermal conductivity", "of": {"defect": "P between the atoms", "charge": 3, "unpaired_electrons": 0, "masses_amu": {"P": 31.0}, "1e20_per_cm3_as_percent_of_the_atoms": 0.092}, "series": ["Defects between the atoms in MgO, at a charge of +3, as scatterers of heat", "P between the atoms in MgO, at each charge, as a scatterer of heat", "P between the atoms in different crystals, at a charge of +3, as a scatterer of heat"], "method": {"programs": "VASP 6.6.1 for the forces, phono3py 4.13 for three-phonon scattering and the Boltzmann equation, FourPhonon 1.3 for four-phonon scattering, and our own scripts for the sum over the three lowest branches, isotope scattering (by Tamura's formula), relaxations, force constants and T-matrix", "steps": ["The defect's spin and starting structure were taken from a separate search of ours in VASP, among several structures.", "It was relaxed in r²SCAN in supercells of 64 and 216 sites, and from r²SCAN's structure in HSE06 and in PBEsol in 64, each at that method's own lattice constants, in a uniform background charge. Since one k-point can distort a defect in the small supercell, r²SCAN relaxed it there with 4 symmetric ones, and the force that one alone then leaves was taken out of the other two methods' relaxations. Its distances and stretching constants are given for the large supercell in r²SCAN, and for the small one in the other two.", "In each of those, force constants were calculated for the guest and its first neighbours, and for any far-moved or spin-bearing atoms and their neighbours, by moves of ±0.02 Å, with symmetry used for equivalent atoms. In r²SCAN's small supercell that was done for the nearest 19 atoms, out to about the second neighbours, and every method takes the outer ones' part from there. In r²SCAN's large supercell it was also done for 27 atoms at the ends of the bonds beyond those that the strain weakens most, and every method takes their part from there. HSE06 and PBEsol take the change from the small supercell to the large one from r²SCAN. Further out, to about 8 Å, the change in the force constants comes from the defect's strain and the pure crystal's third-order constants.", "Each phonon's rate of scattering is the T-matrix's, which holds to all orders for one defect in an endless crystal (after Mingo and others, 2010). It's averaged over the defect's orientations, multiplied by the concentration, and added to the phonon's other rates. A rate that is given for a frequency is a weighted mean over the phonons within about 12% of it, each scaled to it as the fourth power (or within about 20% and as the square, for the pure crystal's). So near a sharp resonance it can be far from the rate at that very frequency. Mass and bonds interfere, so their separate parts don't add up to the whole. A resonance here is a frequency at which one scattering channel's phase shift rises through an odd multiple of π/2, where that channel scatters as strongly as it can. It may be sharp or very broad, and is counted only if the shift goes on by at least 0.1π before it falls back. The shifts are found with the crystal's spectrum smoothed over about 0.2% of its highest frequency, so a resonance that needs a sharper feature of that spectrum, such as a flat band's edge, isn't counted. In 200 tests on coarser grids of frequencies and wavevectors, 96% gave the same result within 3%. In the others the lowest resonance moved by up to 60%, or was found on only one grid.", "The pure crystal was relaxed in each method, at 0 K and with no thermal expansion. HSE06's was relaxed in r²SCAN with the hybrid's change in the forces and stress added, as found in a supercell of 64 atoms.", "Its harmonic force constants come from moving each atom by ±0.02 Å, in r²SCAN in a supercell of 216 atoms. HSE06's and PBEsol's are those, plus the method's own difference from r²SCAN in 64 atoms. Each supercell has one k-point, away from Γ, and a cutoff of 420 eV. The dipoles' long-range part has VASP's Born charges in PBEsol, and the electronic permittivity in r²SCAN from our DFT code. It's multiplied by 1.01 in HSE06 and 0.92 in PBEsol, as fitted to their distant force constants.", "Its third- and fourth-order constants were fitted to the forces in small, randomly shaken supercells, in r²SCAN and in PBEsol. HSE06 has no fit of its own. It takes r²SCAN's, with the third order multiplied by 0.98, the ratio of the two methods' cubic forces in one shaken supercell.", "The conductivity is the lattice's alone, with three-phonon, four-phonon and natural isotope scattering, and is a mean over directions unless one is named. Relaxation times were summed over a mesh of 29,791 wavevectors, except in the three lowest branches, which our own script summed over 6,000 distinct ones that crowd towards Γ. There the three- and four-phonon rates are interpolated, with the three-phonon ones near Γ calculated on meshes two and four times as fine. For longer waves than were calculated, both are taken to fall as the square of the frequency. What the full solution of the Boltzmann equation adds to the relaxation times' result was taken from a mesh of 9,261 wavevectors, and the tunnelling between branches was added."], "known_error": "This method missed our pass mark against measurements at 300 K. For 11 impurities that give few free carriers, r²SCAN's added thermal resistivity is typically off by a factor of 1.6, either way, where the mark was 1.5. The worst three are off by 2.5 to 3, and the conductivity itself typically by 22%. Of 21 pairs of their samples that differ clearly, 15 are in the right order. A twelfth impurity gave no result. No oxide or interstitial is in that check. It's much worse for dopants that give free carriers. For five in Si, 3C-SiC and GaN, the measured added resistivity is typically four times r²SCAN's, and can be far more, probably because the carriers' own scattering is left out. So these values aren't those of a crystal with that many free carriers. The change in the force constants is cut off beyond the nearest atoms, in every method alike. Against r²SCAN's own forces for a frozen sound wave, on ten dopants, that put the bonds' part of the scattering off by about 10% in the middle of the acoustic band, and by a typical factor of 1.5 (2.7 at worst) at the lowest frequencies tested, either way. Against published calculations of 12 defects, r²SCAN's added resistivity is within 40% for nine. For three shallow dopants it's about two to four times smaller than theirs, which we haven't explained."}, "results": {"r²SCAN": {"mean_conductivity_at_300_K_without_free_carriers_W_per_m_K": {"pure": 50.4, "1e17 per cm³": 50.3, "1e18 per cm³": 49.8, "1e19 per cm³": 45.5, "1e20 per cm³": 27.3, "1e21 per cm³": 9.16}, "defects_per_cm3_that_lower_it_by": {"a tenth": 1e+19, "half": 1.2e+20}, "with_1e20_defects_per_cm3": {"fall_at_300_K_percent": 46, "added_thermal_resistivity_at_300_K_m_K_per_kW": 17, "conductivity_at_300_K_with_part_of_the_scattering_W_per_m_K": {"the change of the bonds alone, as if the guest had no mass": 28.0}, "other_conductivities_W_per_m_K": {"at 200 K": {"pure": 81.8, "with_defects": 35.3}, "at 400 K": {"pure": 36.0, "with_defects": 22.5}, "at 600 K": {"pure": 22.3, "with_defects": 16.3}, "with boundaries that limit free paths to 20 nm, at 300 K": {"pure": 19.7, "with_defects": 12.8}, "with boundaries that limit free paths to 100 nm, at 300 K": {"pure": 32.9, "with_defects": 17.9}, "with boundaries that limit free paths to 1000 nm, at 300 K": {"pure": 44.2, "with_defects": 22.9}}, "below_which_half_of_the_heat_is_carried_by_relaxation_times_at_300_K": {"frequency_THz": {"pure": 6.9}, "free_path_nm": {"pure": 33}}, "mean_scattering_rates_of_phonons_at_300_K_per_ns": {"2 THz": {"by_the_defects": 17, "by_their_bonds_alone": 17, "in_the_pure_crystal": 55}, "3 THz": {"by_the_defects": 93, "by_their_bonds_alone": 92, "in_the_pure_crystal": 140}, "4 THz": {"by_the_defects": 230, "by_their_bonds_alone": 210, "in_the_pure_crystal": 300}, "6 THz": {"by_the_defects": 440, "by_their_bonds_alone": 380, "in_the_pure_crystal": 330}, "8 THz": {"by_the_defects": 310, "by_their_bonds_alone": 310, "in_the_pure_crystal": 370}, "12 THz": {"by_the_defects": 350, "by_their_bonds_alone": 350, "in_the_pure_crystal": 540}}}, "lowest_resonance": {"frequency_THz": 5.0}, "the_guest's_neighbours": [{"to": "3 O", "distance_Å": 1.61, "stretching_constant_eV_per_Å2": 22.2}, {"to": "1 Mg", "distance_Å": 2.18, "stretching_constant_eV_per_Å2": 18.3}], "principal_stiffnesses_against_moving_that_atom_alone_eV_per_Å2": {"P": [37.1, 37.1, 50.7]}}, "HSE06": {"mean_conductivity_at_300_K_without_free_carriers_W_per_m_K": {"pure": 51.2, "1e17 per cm³": 51.2, "1e18 per cm³": 50.7, "1e19 per cm³": 46.2, "1e20 per cm³": 27.5, "1e21 per cm³": 9.02}, "defects_per_cm3_that_lower_it_by": {"a tenth": 1e+19, "half": 1.2e+20}, "with_1e20_defects_per_cm3": {"fall_at_300_K_percent": 46, "added_thermal_resistivity_at_300_K_m_K_per_kW": 17, "conductivity_at_300_K_with_part_of_the_scattering_W_per_m_K": {"the change of the bonds alone, as if the guest had no mass": 28.1}, "other_conductivities_W_per_m_K": {"at 200 K": {"pure": 83.3, "with_defects": 35.1}, "at 400 K": {"pure": 36.7, "with_defects": 22.7}, "at 600 K": {"pure": 22.6, "with_defects": 16.4}, "with boundaries that limit free paths to 20 nm, at 300 K": {"pure": 19.8, "with_defects": 12.8}, "with boundaries that limit free paths to 100 nm, at 300 K": {"pure": 33.2, "with_defects": 17.9}, "with boundaries that limit free paths to 1000 nm, at 300 K": {"pure": 44.8, "with_defects": 22.9}}, "below_which_half_of_the_heat_is_carried_by_relaxation_times_at_300_K": {"frequency_THz": {"pure": 6.8}, "free_path_nm": {"pure": 34}}, "mean_scattering_rates_of_phonons_at_300_K_per_ns": {"2 THz": {"by_the_defects": 20, "by_their_bonds_alone": 19, "in_the_pure_crystal": 53}, "3 THz": {"by_the_defects": 110, "by_their_bonds_alone": 100, "in_the_pure_crystal": 130}, "4 THz": {"by_the_defects": 250, "by_their_bonds_alone": 230, "in_the_pure_crystal": 290}, "6 THz": {"by_the_defects": 440, "by_their_bonds_alone": 390, "in_the_pure_crystal": 330}, "8 THz": {"by_the_defects": 310, "by_their_bonds_alone": 310, "in_the_pure_crystal": 370}, "12 THz": {"by_the_defects": 360, "by_their_bonds_alone": 360, "in_the_pure_crystal": 540}}}, "lowest_resonance": {"frequency_THz": 4.9}, "the_guest's_neighbours": [{"to": "3 O", "distance_Å": 1.61, "stretching_constant_eV_per_Å2": 22.8}, {"to": "1 Mg", "distance_Å": 2.17, "stretching_constant_eV_per_Å2": 19.2}], "principal_stiffnesses_against_moving_that_atom_alone_eV_per_Å2": {"P": [39.2, 39.2, 51.6]}}, "PBEsol": {"mean_conductivity_at_300_K_without_free_carriers_W_per_m_K": {"pure": 50.5, "1e17 per cm³": 50.5, "1e18 per cm³": 50.0, "1e19 per cm³": 45.4, "1e20 per cm³": 26.6, "1e21 per cm³": 8.57}, "defects_per_cm3_that_lower_it_by": {"a tenth": 9.9e+18, "half": 1.1e+20}, "with_1e20_defects_per_cm3": {"fall_at_300_K_percent": 47, "added_thermal_resistivity_at_300_K_m_K_per_kW": 18, "conductivity_at_300_K_with_part_of_the_scattering_W_per_m_K": {"the change of the bonds alone, as if the guest had no mass": 27.3}, "other_conductivities_W_per_m_K": {"at 200 K": {"pure": 81.1, "with_defects": 33.6}, "at 400 K": {"pure": 36.2, "with_defects": 22.1}, "at 600 K": {"pure": 22.3, "with_defects": 16.0}, "with boundaries that limit free paths to 20 nm, at 300 K": {"pure": 20.0, "with_defects": 12.8}, "with boundaries that limit free paths to 100 nm, at 300 K": {"pure": 33.5, "with_defects": 17.8}, "with boundaries that limit free paths to 1000 nm, at 300 K": {"pure": 44.8, "with_defects": 22.5}}, "below_which_half_of_the_heat_is_carried_by_relaxation_times_at_300_K": {"frequency_THz": {"pure": 6.9}, "free_path_nm": {"pure": 30}}, "mean_scattering_rates_of_phonons_at_300_K_per_ns": {"2 THz": {"by_the_defects": 20, "by_their_bonds_alone": 20, "in_the_pure_crystal": 55}, "3 THz": {"by_the_defects": 110, "by_their_bonds_alone": 110, "in_the_pure_crystal": 150}, "4 THz": {"by_the_defects": 280, "by_their_bonds_alone": 240, "in_the_pure_crystal": 290}, "6 THz": {"by_the_defects": 410, "by_their_bonds_alone": 350, "in_the_pure_crystal": 310}, "8 THz": {"by_the_defects": 290, "by_their_bonds_alone": 290, "in_the_pure_crystal": 350}, "12 THz": {"by_the_defects": 360, "by_their_bonds_alone": 360, "in_the_pure_crystal": 550}}}, "lowest_resonance": {"frequency_THz": 4.6}, "the_guest's_neighbours": [{"to": "3 O", "distance_Å": 1.63, "stretching_constant_eV_per_Å2": 19.9}, {"to": "1 Mg", "distance_Å": 2.17, "stretching_constant_eV_per_Å2": 18.4}], "principal_stiffnesses_against_moving_that_atom_alone_eV_per_Å2": {"P": [34.4, 34.4, 46.7]}}}, "agreement": "At 300 K, 1e20 of these defects per cm³ lower the mean conductivity by 46% in r²SCAN, 46% in HSE06 and 47% in PBEsol. So the methods agree closely on the added resistivity, whose largest value is 1.06 times the smallest. The lowest resonance is at 5.0 THz in r²SCAN, 4.9 THz in HSE06 and 4.6 THz in PBEsol.", "structure": {"host": {"cell_in_Å": {"r²SCAN": {"a": 4.193}, "HSE06": {"a": 4.197}, "PBEsol": {"a": 4.208}}, "sites_in_r²SCAN": [["Mg", "4a", 0.0, 0.0, 0.0], ["O", "4b", 0.5, 0.5, 0.5]], "starting_structure": "a measured one from the Crystallography Open Database"}, "the_guest's_place_in_r²SCAN_as_fractions_of_the_cell": [0.108, 0.108, 0.892], "nearby_atoms_in_r²SCAN_in_Å_from_the_guest_with_x_along_a_and_y_in_the_plane_of_a_and_b": [["P", 0.0, 0.0, 0.0], ["O", -0.25, 1.57, 0.25], ["O", 1.57, -0.25, 0.25], ["O", -0.25, -0.25, -1.57], ["Mg", -1.26, -1.26, 1.26], ["Mg", 1.83, 1.83, 0.43], ["Mg", -0.43, 1.83, -1.83], ["Mg", 1.83, -0.43, -1.83], ["O", -0.46, -0.46, 2.75], ["O", -2.75, -0.46, 0.46], ["O", -0.46, -2.75, 0.46], ["O", 1.69, 1.69, -1.69], ["Mg", -2.66, -0.45, -1.63], ["Mg", 1.63, -0.45, 2.66], ["Mg", 1.63, -2.66, 0.45], ["Mg", -0.45, -2.66, -1.63], ["Mg", -2.66, 1.63, 0.45], ["Mg", -0.45, 1.63, 2.66]]}, "notes": {"on all the methods": ["These values are for this defect alone, spread at random, with no clusters or precipitates. The higher concentrations may be far more than the crystal can dissolve.", "A charged defect comes with free carriers or with other defects that balance its charge, and their own scattering is left out, as is any heat that carriers conduct. For a shallow dopant, the free carriers can scatter more than the dopant does.", "The charge's pull on the ions is included only within the supercell. In 16 tests in r²SCAN, carrying it on to 11 Å by Coulomb's law typically raised the added resistivity by about 10% (from −4 to +21%), so it's probably a little low here, unless other charges screen that pull. The rates at the lowest frequencies typically rose by half, and at most nearly threefold, while some others fell. In 56 more tests it moved the lowest resonance by over 10% in about a tenth, and at most by a factor of two.", "Spin–orbit coupling is left out.", "In r²SCAN, the added resistivity at 1e20 per cm³ changes by 0.83% without the finest mesh of wavevectors, by relaxation times, and by 3.4% if the second neighbours' own force constants come from the strain alone.", "The pure crystal's own force constants and scattering rates were calculated once beforehand, in 138 core-hours, which the runs below leave out.", "VASP prints its BRMIX warning once in a charged cell's first, rough run, since that starts from neutral atoms' density. That one is harmless."]}, "run_times": ["r²SCAN relaxation in VASP, 2 runs (65 to 217 atoms): 497 to 1,370 s each on 32 vCPUs (AMD EPYC).", "r²SCAN relaxation in VASP (65 atoms): 33 s on 16 vCPUs (AMD EPYC).", "r²SCAN force constants in VASP (65 atoms): 1,120 s on 16 vCPUs (AMD EPYC).", "the change in the force constants, and the supercell's stability, 5 runs: 2 to 3 s each on 4 vCPUs (AMD EPYC, Intel Xeon).", "r²SCAN force constants in VASP, 6 runs (217 atoms): 1,915 to 2,307 s each on 32 vCPUs (AMD EPYC, Intel Xeon).", "the T-matrix, and the Boltzmann equation in phono3py, 3 runs: 617 to 707 s each on 16 vCPUs (AMD EPYC, Intel Xeon).", "the scattering's phase shifts, for any resonances, 3 runs: 111 to 135 s each on 16 vCPUs (AMD EPYC, Intel Xeon).", "HSE06 relaxation in VASP (65 atoms): 260 s on 16 vCPUs (AMD EPYC).", "HSE06 force constants in VASP (65 atoms): 2,070 s on 16 vCPUs (AMD EPYC).", "PBEsol relaxation in VASP (65 atoms): 57 s on 16 vCPUs (AMD EPYC).", "PBEsol force constants in VASP (65 atoms): 383 s on 16 vCPUs (AMD EPYC)."]}